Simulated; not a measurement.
{"series": "Ions by the loss of X from Al(SiMe3)X, in the gas", "what_changes": "the ligand X", "about": "These values are gathered from the members' own records, and the series may have further members that aren't given here. A pair of members is compared in the methods that have both. The methods disagree on it if two put it in opposite orders, each by more than any stated margin, and it's otherwise too close to tell if one is within that margin. Signs are counted likewise. A percentage is null where the mean size is within the margin. Agreement between methods doesn't show that they're right.", "quantities": [{"quantity": "the threshold at 0 K of dissociative attachment, with the electron on what is lost, in eV", "methods_and_checks": ["A threshold is the least energy that an electron has to bring for the parts at rest, with no barrier or resonance calculated, and a negative one means that the step gives out energy. Single points in PySCF, in a triple-zeta basis with diffuse functions (quadruple zeta for CCSD(T)), on ωB97X-D3(BJ) structures, with a shared spin–orbit shift and, unless the value is vertical, zero-point energy. A member may never have been made. Each ion has the lowest form that any start reached. Other isomers weren't searched for, and may lie lower. Thresholds of attachment aren't checked against measurements."], "members": [{"member": "e⁻ + AlH(SiMe3) → Al(SiMe3) + H⁻ (X = H)", "ωB97M-V": 1.46, "PBE0-D3(BJ)": 1.78, "r²SCAN-D4": 1.9, "B2GP-PLYP-D3(BJ)": 1.77, "CCSD(T)": 1.56}, {"member": "e⁻ + AlMe(SiMe3) → Al(SiMe3) + CH3⁻ (X = Me)", "ωB97M-V": 2.08, "PBE0-D3(BJ)": 2.39, "r²SCAN-D4": 2.49, "B2GP-PLYP-D3(BJ)": 2.23, "CCSD(T)": 2.1}, {"member": "e⁻ + Al(SiMe3)Cl → Al(SiMe3) + Cl⁻ (X = Cl)", "ωB97M-V": 0.39, "PBE0-D3(BJ)": 0.64, "r²SCAN-D4": 0.8, "B2GP-PLYP-D3(BJ)": 0.52, "CCSD(T)": 0.43}], "agreement": {"margin": 0.05, "all methods": {"on_each_member's_sign": {"agree": 3, "disagree": 0}, "on_each_pair's_order": {"agree": 3, "disagree": 0}}, "PBE0-D3(BJ) against ωB97M-V": {"on_each_member's_sign": {"agree": 3, "disagree": 0}, "on_each_pair's_order": {"agree": 3, "disagree": 0}, "mean_difference": 0.293, "mean_absolute_difference_as_percent_of_the_mean_size": 22.4, "mean_absolute_difference_in_changes_between_members_as_percent_of_their_mean_size": 4.1}, "r²SCAN-D4 against ωB97M-V": {"on_each_member's_sign": {"agree": 3, "disagree": 0}, "on_each_pair's_order": {"agree": 3, "disagree": 0}, "mean_difference": 0.42, "mean_absolute_difference_as_percent_of_the_mean_size": 32.1, "mean_absolute_difference_in_changes_between_members_as_percent_of_their_mean_size": 1.8}, "B2GP-PLYP-D3(BJ) against ωB97M-V": {"on_each_member's_sign": {"agree": 3, "disagree": 0}, "on_each_pair's_order": {"agree": 3, "disagree": 0}, "mean_difference": 0.197, "mean_absolute_difference_as_percent_of_the_mean_size": 15.0, "mean_absolute_difference_in_changes_between_members_as_percent_of_their_mean_size": 10.7}, "CCSD(T) against ωB97M-V": {"on_each_member's_sign": {"agree": 3, "disagree": 0}, "on_each_pair's_order": {"agree": 3, "disagree": 0}, "mean_difference": 0.0533, "mean_absolute_difference_as_percent_of_the_mean_size": 4.1, "mean_absolute_difference_in_changes_between_members_as_percent_of_their_mean_size": 4.7}}}, {"quantity": "the threshold at 0 K of dissociative ionisation, in eV", "methods_and_checks": ["A threshold is the least energy that an electron has to bring for the parts at rest, with no barrier or resonance calculated, and a negative one means that the step gives out energy. Single points in PySCF, in a triple-zeta basis with diffuse functions (quadruple zeta for CCSD(T)), on ωB97X-D3(BJ) structures, with a shared spin–orbit shift and, unless the value is vertical, zero-point energy. A member may never have been made. Each ion has the lowest form that any start reached. Other isomers weren't searched for, and may lie lower. The check that follows covers only the members that are marked as within it. On 16 measured thresholds of dissociative ionisation (of halomethanes, three hydrides and three carbonyls), ωB97M-V is off by a mean of 0.25 eV (2.1%), which passes the limit of 3% that was set beforehand, as do its trends."], "members": [{"member": "e⁻ + AlH(SiMe3) → Al(SiMe3)⁺ + H + 2 e⁻ (X = H)", "ωB97M-V": 8.69, "PBE0-D3(BJ)": 8.76, "r²SCAN-D4": 8.91, "B2GP-PLYP-D3(BJ)": 8.72, "CCSD(T)": 8.93}, {"member": "e⁻ + AlMe(SiMe3) → Al(SiMe3)⁺ + CH3 + 2 e⁻ (X = Me)", "ωB97M-V": 8.61, "PBE0-D3(BJ)": 8.71, "r²SCAN-D4": 8.69, "B2GP-PLYP-D3(BJ)": 8.61, "CCSD(T)": 8.8}, {"member": "e⁻ + Al(SiMe3)Cl → Al(SiMe3)⁺ + Cl + 2 e⁻ (X = Cl)", "ωB97M-V": 10.45, "PBE0-D3(BJ)": 10.56, "r²SCAN-D4": 10.7, "B2GP-PLYP-D3(BJ)": 10.47, "CCSD(T)": 10.6}], "agreement": {"margin": 0.05, "all methods": {"on_each_member's_sign": {"agree": 3, "disagree": 0}, "on_each_pair's_order": {"agree": 2, "disagree": 0, "too_close_to_tell": 1}}, "PBE0-D3(BJ) against ωB97M-V": {"on_each_member's_sign": {"agree": 3, "disagree": 0}, "on_each_pair's_order": {"agree": 2, "disagree": 0, "too_close_to_tell": 1}, "mean_difference": 0.0933, "mean_absolute_difference_as_percent_of_the_mean_size": 1.0, "mean_absolute_difference_in_changes_between_members_as_percent_of_their_mean_size": 2.2}, "r²SCAN-D4 against ωB97M-V": {"on_each_member's_sign": {"agree": 3, "disagree": 0}, "on_each_pair's_order": {"agree": 3, "disagree": 0}, "mean_difference": 0.183, "mean_absolute_difference_as_percent_of_the_mean_size": 2.0, "mean_absolute_difference_in_changes_between_members_as_percent_of_their_mean_size": 9.2}, "B2GP-PLYP-D3(BJ) against ωB97M-V": {"on_each_member's_sign": {"agree": 3, "disagree": 0}, "on_each_pair's_order": {"agree": 3, "disagree": 0}, "mean_difference": 0.0167, "mean_absolute_difference_as_percent_of_the_mean_size": 0.2, "mean_absolute_difference_in_changes_between_members_as_percent_of_their_mean_size": 1.6}, "CCSD(T) against ωB97M-V": {"on_each_member's_sign": {"agree": 3, "disagree": 0}, "on_each_pair's_order": {"agree": 3, "disagree": 0}, "mean_difference": 0.193, "mean_absolute_difference_as_percent_of_the_mean_size": 2.1, "mean_absolute_difference_in_changes_between_members_as_percent_of_their_mean_size": 4.9}}}, {"quantity": "the threshold at 0 K of dissociative attachment, with the electron on what remains, in eV", "methods_and_checks": ["A threshold is the least energy that an electron has to bring for the parts at rest, with no barrier or resonance calculated, and a negative one means that the step gives out energy. Single points in PySCF, in a triple-zeta basis with diffuse functions (quadruple zeta for CCSD(T)), on ωB97X-D3(BJ) structures, with a shared spin–orbit shift and, unless the value is vertical, zero-point energy. A member may never have been made. Each ion has the lowest form that any start reached. Other isomers weren't searched for, and may lie lower. Thresholds of attachment aren't checked against measurements."], "members": [{"member": "e⁻ + AlH(SiMe3) → Al(SiMe3)⁻ + H (X = H)", "ωB97M-V": 1.76, "PBE0-D3(BJ)": 1.68, "r²SCAN-D4": 1.77, "B2GP-PLYP-D3(BJ)": 1.75, "CCSD(T)": 1.66}, {"member": "e⁻ + AlMe(SiMe3) → Al(SiMe3)⁻ + CH3 (X = Me)", "ωB97M-V": 1.67, "PBE0-D3(BJ)": 1.63, "r²SCAN-D4": 1.54, "B2GP-PLYP-D3(BJ)": 1.65, "CCSD(T)": 1.52}, {"member": "e⁻ + Al(SiMe3)Cl → Al(SiMe3)⁻ + Cl (X = Cl)", "ωB97M-V": 3.51, "PBE0-D3(BJ)": 3.48, "r²SCAN-D4": 3.56, "B2GP-PLYP-D3(BJ)": 3.5, "CCSD(T)": 3.32}], "agreement": {"margin": 0.05, "all methods": {"on_each_member's_sign": {"agree": 3, "disagree": 0}, "on_each_pair's_order": {"agree": 2, "disagree": 0, "too_close_to_tell": 1}}, "PBE0-D3(BJ) against ωB97M-V": {"on_each_member's_sign": {"agree": 3, "disagree": 0}, "on_each_pair's_order": {"agree": 2, "disagree": 0, "too_close_to_tell": 1}, "mean_difference": -0.05, "mean_absolute_difference_as_percent_of_the_mean_size": 2.2, "mean_absolute_difference_in_changes_between_members_as_percent_of_their_mean_size": 2.7}, "r²SCAN-D4 against ωB97M-V": {"on_each_member's_sign": {"agree": 3, "disagree": 0}, "on_each_pair's_order": {"agree": 3, "disagree": 0}, "mean_difference": -0.0233, "mean_absolute_difference_as_percent_of_the_mean_size": 2.7, "mean_absolute_difference_in_changes_between_members_as_percent_of_their_mean_size": 9.8}, "B2GP-PLYP-D3(BJ) against ωB97M-V": {"on_each_member's_sign": {"agree": 3, "disagree": 0}, "on_each_pair's_order": {"agree": 3, "disagree": 0}, "mean_difference": -0.0133, "mean_absolute_difference_as_percent_of_the_mean_size": 0.6, "mean_absolute_difference_in_changes_between_members_as_percent_of_their_mean_size": 0.5}, "CCSD(T) against ωB97M-V": {"on_each_member's_sign": {"agree": 3, "disagree": 0}, "on_each_pair's_order": {"agree": 3, "disagree": 0}, "mean_difference": -0.147, "mean_absolute_difference_as_percent_of_the_mean_size": 6.3, "mean_absolute_difference_in_changes_between_members_as_percent_of_their_mean_size": 4.9}}}]}